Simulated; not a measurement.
{"formula": "MgAu4Zn2Ga", "space_group": "R-3m", "property": "relaxed structure and formation energy", "method": {"name": "r²SCAN", "program": "dft", "known_error": "On alloys and other crystals with few anions or none in our tests, it missed measured formation enthalpies by 0.05 eV per atom and volumes by 1.5% on average. Its competing phases and elements may have used any of our builds. Put on one zero, their energies agreed within 0.13 meV per atom in nine of ten, but about one magnetic run in fifty ended in another state."}, "notes": ["A learned potential took the relaxation's first steps, and DFT finished it. No distortion of lower symmetry was looked for, except any that an order of spins or orbitals brings, so the crystal may be unstable against one.", "The values with spin–orbit coupling rest on a further run, with no atom moved. All the others leave it out.", "The hull is built from a list of measured and predicted phases of these elements, in the same method. Most of those were relaxed by a learned potential and then loosely by DFT, which in a few left the potential's cell as it was.", "In our tests the cohesive energies of 22 transition metals missed by 0.4 eV per atom on average, and a compound carries its elements' errors in proportion.", "The states at the Fermi level are averaged over about 0.1 eV.", "A label such as Au1 counts that element's sites, in the structure's order.", "The formation energy is relative to hcp Mg, fcc Au, hcp Zn and α-Ga.", "Our list of phases has no other structure of this formula, so none was compared."], "structure": {"cell": {"a": 4.509, "c": 22.224}, "sites": [["Mg", "3a", 0, 0, 0], ["Au", "6c", 0, 0, 0.1265], ["Au", "6c", 0, 0, 0.3785], ["Zn", "6c", 0, 0, 0.2546], ["Ga", "3b", 0, 0, 0.5]], "relaxed_in": "r²SCAN", "before_relaxation": {"source": "a calculated one from the Alexandria database", "space_group": "R-3m", "cell": {"a": 4.545, "c": 22.717}, "sites": [["Mg", "3a", 0, 0, 0], ["Au", "6c", 0, 0, 0.1256], ["Au", "6c", 0, 0, 0.378], ["Zn", "6c", 0, 0, 0.2545], ["Ga", "3b", 0, 0, 0.5]]}}, "values": {"formation_energy_eV_per_atom": -0.275, "energy_above_hull_meV_per_atom": 60, "cohesive_energy_eV_per_atom": 2.92, "band_gap_eV": 0.0, "states_at_fermi_level_per_eV_per_atom": 0.24, "unenhanced_sommerfeld_coefficient_mJ_per_K2_per_mol_of_atoms": 0.57, "density_g_per_cm3": 12.89, "volume_Å3_per_atom": 16.31, "magnetic_order": "none", "formation_energy_with_spin_orbit_eV_per_atom": -0.281, "band_gap_with_spin_orbit_eV": 0.0, "states_at_fermi_level_with_spin_orbit_per_eV_per_atom": 0.24, "dimensions_of_bonding": 3, "is_polar": false, "nearest_neighbours_Å": {"Au–Ga": 2.7, "Au–Zn": 2.71, "Mg–Au": 2.79}, "neighbours": {"Mg": "8 Au (6 at 2.79 and 2 at 2.81 Å) and 6 Zn at 3.14 Å", "Au1": "3 Ga at 2.75 Å, 4 Zn (3 at 2.81 and 1 at 2.85 Å), 1 Mg at 2.81 Å and 6 Au (3 at 3.16 and 3 at 3.17 Å)", "Au2": "1 Ga at 2.70 Å, 4 Zn (3 at 2.71 and 1 at 2.75 Å), 3 Mg at 2.79 Å and 3 Au at 3.17 Å", "Zn": "8 Au at 2.71 to 2.85 Å and 3 Mg at 3.14 Å", "Ga": "8 Au (2 at 2.70 and 6 at 2.75 Å) [cube]"}, "shortest_distances_of_other_pairs_Å": {"Zn–Ga": 3.25}, "lowest_mixture_of_other_formulas": [{"formula": "MgAu2Ga", "space_group": "P6_3/mmc", "share_of_atoms": 0.5, "formation_energy_eV_per_atom": -0.438, "structure_is_from": "the Materials Project"}, {"formula": "AuZn", "space_group": "P2_13", "share_of_atoms": 0.5, "formation_energy_eV_per_atom": -0.232, "structure_is_by_analogy": true}], "energy_above_that_mixture_meV_per_atom": 60}, "notes_on_the_results": {"notes": ["The AuZn in the mixture lies 10 meV per atom below a measured form, which is in space group Pm-3m (COD 1510322).", "No lower state came from starting with parallel spins."]}, "run_times": {"relaxation_and_ground_state": ["The learned potential PET-MAD, first guess at the structure, which DFT may not use (8 atoms): 13 s on 4 vCPUs (AMD EPYC).", "r²SCAN single point, 5 runs (8 atoms): from 9 s (256 k-points, light settings) to 18 s (256 k-points, spin-polarised, light settings) on 4 vCPUs (AMD EPYC), summing to 66 s.", "r²SCAN relaxation (8 atoms, 256 k-points, 5 steps): 17 s on 4 vCPUs (AMD EPYC).", "r²SCAN single point with band energies (8 atoms, 392 k-points, bands at 180 k-points): 9 s on 16 vCPUs (AMD EPYC).", "r²SCAN single point with density of states (8 atoms, 196 k-points, 1,568-point k-mesh for the density of states): 13 s on 4 vCPUs (AMD EPYC).", "r²SCAN+SOC single point with density of states (8 atoms, 196 k-points, 1,568-point k-mesh for the density of states): 28 s on 16 vCPUs (AMD EPYC).", "Together these used 17 vCPU-minutes."]}}